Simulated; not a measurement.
{"formula": "C16H19CrS2", "space_group": "P-1", "property": "refractive index and optical absorption", "method": {"name": "r²SCAN+rVV10 by independent particles, moved to HSE06's gap, without excitons, local fields, phonons or spin–orbit coupling", "program": "dft", "known_error": "We have no test on magnets, and in our tests on 54 other crystals with direct gaps over 1.2 eV, it missed the refractive index measured below the gap by 3% on average."}, "notes": ["In a magnet one shift for all transitions is crude, and those within an ion's own shell, which colour many such crystals, are missing.", "HSE06 can open a false gap in a magnetic chalcogenide, pnictide or intermetallic compound of V, Cr, Fe, Co or Ni that is really a metal, or make a real gap far too wide: in one of our tests three times the measured one.", "The onsets share the error of HSE06's gap. In our tests on 44 magnetic insulators of 3d metals, HSE06 missed the measured gap, mostly an edge of absorption, by 0.7 eV on average, and was usually too wide.", "Coordinates of k are in the reciprocal axes of the conventional cell.", "The remaining notes are on the crystal's structure and ground state.", "Without a U, the gap in r²SCAN+rVV10 of a compound with moments on an open d shell can be several times too narrow.", "r²SCAN+rVV10 can choose the wrong magnetic order, or give one to a crystal that really has none."], "structure": {"cell": {"a": 7.923, "b": 10.239, "c": 10.584, "alpha": 62.75, "beta": 70.75, "gamma": 81.31}, "sites": [["Cr", "2i", 0.0608, 0.0854, 0.0643], ["C", "2i", 0.0105, 0.7928, 0.798], ["C", "2i", 0.0678, 0.7058, 0.9273], ["C", "2i", 0.0852, 0.3326, 0.9459], ["C", "2i", 0.0835, 0.4342, 0.7911], ["C", "2i", 0.0866, 0.2168, 0.6481], ["C", "2i", 0.106, 0.3369, 0.5086], ["C", "2i", 0.1248, 0.8604, 0.6402], ["C", "2i", 0.1804, 0.1977, 0.1542], ["C", "2i", 0.2391, 0.2716, 0.9961], ["C", "2i", 0.2403, 0.1606, 0.6946], ["C", "2i", 0.2527, 0.6566, 0.9338], ["C", "2i", 0.2722, 0.3999, 0.4185], ["C", "2i", 0.2959, 0.1279, 0.254], ["C", "2i", 0.4081, 0.2215, 0.6015], ["C", "2i", 0.4243, 0.3418, 0.464], ["C", "2i", 0.4281, 0.2925, 0.9], ["H", "2i", -0.0124, 0.3824, 0.4735], ["H", "2i", 0.0284, 0.5895, 0.2336], ["H", "2i", 0.0679, 0.5474, 0.7782], ["H", "2i", 0.0853, 0.9742, 0.583], ["H", "2i", 0.1118, 0.8022, 0.579], ["H", "2i", 0.206, 0.4275, 0.7083], ["H", "2i", 0.2404, 0.0234, 0.3452], ["H", "2i", 0.2658, 0.8603, 0.6319], ["H", "2i", 0.2628, 0.5376, 0.9706], ["H", "2i", 0.2855, 0.68, 0.0138], ["H", "2i", 0.2825, 0.4951, 0.3126], ["H", "2i", 0.3062, 0.1996, 0.3026], ["H", "2i", 0.3527, 0.7098, 0.8263], ["H", "2i", 0.4306, 0.1076, 0.1943], ["H", "2i", 0.4395, 0.308, 0.7886], ["H", "2i", 0.4453, 0.61, 0.6064], ["H", "2i", 0.4844, 0.3904, 0.8881], ["H", "2i", 0.5121, 0.1994, 0.9467], ["H", "2i", 0.4746, 0.8242, 0.3614], ["S", "2i", 0.1268, 0.8537, 0.2372], ["S", "2i", 0.2222, 0.0131, 0.8733]], "relaxed_in": "r²SCAN+rVV10", "starting_structure": "a measured one from the Crystallography Open Database"}, "values": {"refractive_index_at_long_wavelengths": 1.88, "electronic_permittivity": 3.52, "refractive_index_at_589_nm": 1.94, "refractive_index_at_589_nm_by_polarisation": {"at 28° from b": 1.84, "at 22° from a": 1.91, "at 63° from b": 2.07}, "birefringence_at_long_wavelengths": 0.198, "birefringence_at_589_nm": 0.224, "abbe_number": 16, "onset_of_direct_absorption_at_1_per_μm_eV": 3.26, "onset_above_band_gap_eV": 0.07, "onset_of_direct_absorption_at_10_per_μm_eV": 3.74, "direct_absorption_at_589_nm_per_μm": 0, "efficiency_of_an_ideal_solar_cell_0.5_μm_thick_by_direct_absorption_percent": 2.2}, "ground_state": {"method": "r²SCAN+rVV10", "program": "dft", "energy_above_hull_meV_per_atom": 120, "magnetic_order": "antiferromagnetic"}, "notes_on_the_results": {"notes": ["Every transition is moved up by 1.00 eV, which makes the least direct gap 3.21 eV, as in HSE06. The band gap in HSE06 is 3.19 eV, and without phonons nothing is absorbed between the two.", "The transition across r²SCAN+rVV10's least direct gap, at the zone-boundary point k = (0, 0, 0.5), is forbidden or nearly so: its Kane energy 2|p|²/m is under 0.01 eV. The first transition at that point whose mean Kane energy is 1 eV or more lies 2.72 eV higher.", "Some polarisation reaches 1 per μm at 3.21 eV, and at 3.61 eV all of them do, a spread of 0.40 eV. The first polarisation lies at 21° from c and the last at 34° from b, 52° apart. In between, the strongest absorption falls back to 0.70 per μm, at 3.43 eV.", "Up to 10 eV, the mean ε₂, smoothed by 0.1 eV, has peaks of 3.2 at 4.6 eV, 3.1 at 5.1 eV, 3.3 at 6.1 eV and 2.5 at 7.7 eV.", "Sunlight (AM1.5G) offers 1.1 mA/cm² above the band gap of 3.19 eV, of which a film 500 nm thick on a mirror, with no reflection at its front, absorbs 0.8. With only the radiative loss of a perfect absorber with that gap, a film's efficiency would be 2.2%."]}, "run_times": {"this_property": ["HSE06 single point with band energies (76 atoms, 12 k-points, bands at 7 k-points, spin-polarised): 4.2 min on 32 vCPUs (Intel Xeon).", "r²SCAN+rVV10 single point with independent-particle optics (76 atoms, 60 k-points, 297 bands, k·p interpolation between the k-points, spin-polarised): 9.7 min on 16 vCPUs (Intel Xeon).", "r²SCAN+rVV10 single point with independent-particle optics (76 atoms, 60 k-points, 1 k-point for the optics, 107 empty bands, spin-polarised): 8.1 min on 16 vCPUs (Intel Xeon).", "Together these used 7.0 vCPU-hours."]}}